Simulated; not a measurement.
{"formula": "Cu3Fe4CmO12", "space_group": "Im-3", "property": "band gap", "method": {"name": "HSE06, without phonons or spin–orbit coupling, but for the values that name the coupling", "program": "dft", "known_error": "We have no test on such magnets, and in our tests on four magnetic dioxides of actinides HSE06 missed the measured gap by 0.3 eV on average."}, "notes": ["Whether the gap is direct is judged in the zone of the magnetic cell, which is twice as large as the crystal's primitive cell and folds its bands.", "That is with the moments along c, and is only an estimate, since a magnet's band edges may be other states in the two methods.", "The remaining notes are on the crystal's structure and ground state.", "Nearly all the compounds of Cm from which the hull is built are copies of like elements' compounds, so a missing competing phase is likelier than usual.", "r²SCAN binds monovalent Cu in oxides too weakly against divalent Cu and the metal, by about 0.1 eV for each Cu atom in our test against measurement. So it makes Cu₂O unstable against CuO and Cu, though the real one is stable.", "r²SCAN+U can choose the wrong magnetic order, or give one to a crystal that really has none."], "caution": "The crystal's structure or ground state is in some doubt; see the notes after the results.", "values": {"band_gap_eV": 2.08, "gap_type": "direct", "least_direct_gap_eV": 2.08, "band_gap_with_spin_orbit_eV": 1.82, "sizes_of_the_largest_moments_within_atomic_spheres_μB": {"Cm": 6.65, "Fe": 3.98}}, "structure": {"cell": {"a": 7.397}, "sites": [["Cu", "6b", 0, 0.5, 0.5], ["Fe", "8c", 0.25, 0.25, 0.25], ["Cm", "2a", 0, 0, 0], ["O", "24g", 0, 0.166, 0.3107]], "relaxed_in": "r²SCAN+U (U = 2.5 eV on Fe)", "starting_structure": "a guess, made by putting other elements into another crystal's structure, with its cell estimated from like compounds, by learned potentials and a fit to DFT's volumes"}, "ground_state": {"method": "r²SCAN+U", "program": "dft", "energy_above_hull_meV_per_atom": 8, "band_gap_eV": 0.99, "band_gap_with_spin_orbit_eV": 0.73, "magnetic_order": "antiferromagnetic"}, "notes_on_the_results": {"notes": ["The gap with spin–orbit coupling is HSE06's, less the 0.26 eV that the coupling takes from the gap in r²SCAN+U on this structure.", "The remaining notes are on the crystal's structure and ground state.", "The ground state's band edges weren't searched for again with spin–orbit coupling, so its gap with that may be too wide."]}, "run_times": {"this_property": ["HSE06 single point with band energies (40 atoms, 3×3×3 k-mesh, bands at 8 k-points, spin-polarised): 12 min on 32 vCPUs (Intel Xeon)."]}}